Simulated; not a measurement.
{"formula": "CaY4Au5", "space_group": "P4/mmm", "property": "electric field gradients and quadrupole couplings", "method": {"name": "r²SCAN", "program": "dft", "known_error": "In our tests on 74 crystals, 83 quadrupole couplings of various elements lay typically 10% from the measured ones, and within 25% four times in five, though small ones can be far off."}, "notes": ["Spin–orbit coupling is left out, which can move the gradients at and beside Au. In our tests it moved some heavy elements' by next to nothing, and Bi's in Bi₂Se₃ by over half."], "caution": "Some of these results are doubtful; see the notes after them.", "structure": {"cell": {"a": 3.585, "c": 18.053}, "sites": [["Ca", "1a", 0, 0, 0], ["Y", "2g", 0, 0, 0.2008], ["Y", "2g", 0, 0, 0.4007], ["Au", "1d", 0.5, 0.5, 0.5], ["Au", "2h", 0.5, 0.5, 0.1093], ["Au", "2h", 0.5, 0.5, 0.3012]], "relaxed_in": "r²SCAN", "starting_structure": "a calculated one from the Alexandria database"}, "values": {"sites": null}, "ground_state": {"method": "r²SCAN", "program": "dft", "energy_above_hull_meV_per_atom": 37, "magnetic_order": "none"}, "notes_on_the_results": {"notes": ["The gradients are for atoms at rest. Vzz is the tensor's principal value of largest size, in 10²¹ V/m², and η its asymmetry. C_Q is the size of eQVzz/h, for ¹⁹⁷Au, which has spin 3/2 and Q = +547 mb (Stone, IAEA, INDC(NDS)-0833, 2021). A site's number counts its element's sites in the structure's order. None is given as a value, since a gradient at Au didn't settle.", "The gradient at Au1 didn't settle, since its Vzz of about +0.11 changes by 0.05 on a coarser mesh of k-points.", "The gradient at Au2 didn't settle, since its Vzz of about +1.07 changes by 0.41 on a coarser mesh of k-points.", "At Au3, Vzz = −2.59 along c (towards a neighbouring Au) and η = 0, so ¹⁹⁷Au has C_Q = 34.2 MHz and its NQR line at 17.1 MHz.", "By Löwdin's projections, Au3's d orbitals hold 9.60 electrons, and dxy + dx²−y² − (dxz + dyz)/2 − dz² is 0.00, with z along the axis of Vzz. These counts move charge from anions to cations, so they compare only between sites with like neighbours, and to about 0.03 electron. A positive imbalance makes Vzz more positive, but uneven p orbitals, which aren't counted, often outweigh it.", "Vzz at other sites: Ca −0.81, Y1 +0.20, Y2 −0.03.", "At another element's site that isn't called unsure, a coarser mesh of k-points may change the gradient by up to a quarter, or by 0.04 × 10²¹ V/m² where it is small."]}, "run_times": {"this_property": ["r²SCAN single point with electric field gradients (10 atoms, 1,734 k-points, 800 eV cutoff): 45 s on 16 vCPUs (AMD EPYC).", "r²SCAN single point with electric field gradients (10 atoms, 800 k-points, 800 eV cutoff): 1.8 min on 4 vCPUs (AMD EPYC).", "r²SCAN single point (10 atoms, 392 k-points): 33 s on 4 vCPUs (AMD EPYC).", "Together these used 21 vCPU-minutes."]}}